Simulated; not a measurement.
{"formula": "Fr2ZrW3O12", "space_group": "C2", "property": "point defect", "of": {"defect": "N on O's site", "site": ["O", "4c", 0.1275, 0.6922, 0.6924]}, "method": {"name": "DD-RSH-CAM supercell at one k-point, with the atoms held where r²SCAN left them after a search in PBEsol, and corrected for its size", "program": "VASP 6.6.1, with our DFT code for the band gap and the permittivities, and pydefect 0.10.1 for the correction", "known_error": "Four deep acceptors' levels were 0.4 to 1.2 eV deeper than measured."}, "notes": ["The remaining notes are on the crystal's structure and ground state.", "Nearly all the compounds of Fr from which the hull is built are copies of like elements' compounds, so a missing competing phase is likelier than usual.", "In a wide-gap oxide of Ti, V, Nb, Ta, Mo or W, the gap in r²SCAN is typically 0 to 15% below the measured edge of absorption, by our tests."], "caution": "Some of these results are doubtful; see the notes after them.", "values": {"host_band_gap_eV": 5.65, "stable_charges": null, "transition_levels": [{"charges": "+3/+2", "above_valence_band_eV": 2.52, "below_conduction_band_eV": 3.13}, {"charges": "+2/-1", "above_valence_band_eV": null, "below_conduction_band_eV": null}]}, "structure": {"cell": {"a": 12.809, "b": 7.478, "c": 7.409, "beta": 124.93}, "sites": [["Fr", "4c", 0.1274, 0, 0.3775], ["Zr", "2a", 0, 0.5262, 0], ["W", "2b", 0, 0.4798, 0.5], ["W", "4c", 0.247, 0.735, 0.9796], ["O", "4c", 0.0617, 0.5257, 0.3288], ["O", "4c", 0.1214, 0.3238, 0.689], ["O", "4c", 0.1275, 0.6922, 0.6924], ["O", "4c", 0.1316, 0.3288, 0.0577], ["O", "4c", 0.1354, 0.718, 0.0659], ["O", "4c", 0.1901, 0.0125, 0.9399]], "relaxed_in": "r²SCAN", "starting_structure": "a guess, made by putting other elements into another crystal's structure, with its cell estimated from like compounds, by learned potentials and a fit to DFT's volumes"}, "ground_state": {"method": "r²SCAN", "program": "our DFT code", "energy_above_hull_meV_per_atom": 0, "magnetic_order": "none"}, "notes_on_the_results": {"notes": ["Charges from +3 to −1 were calculated, in a supercell of 72 atoms whose images lie 10.5 Å apart. There, at one mean-value k-point, away from Γ, VASP relaxed 17 defect structures with PBEsol, and then, with r²SCAN, the best at each charge that the defect held. A relaxation stops, often at its first step in the second functional, once it is predicted to gain under 4 meV more in the first or 8 meV in the second, and that gain is counted. One that runs out of steps may have up to 50 meV left. The size correction (after Kumagai and Oba) uses a static permittivity of 19 to 26 by axis. Of three sites it is on the one that is lowest at a charge of −1, by 0.02 and 0.70 eV in PBEsol. Its other charges were started only there, and on another site its levels may differ. Of the six sites that O has, only three were calculated.", "VASP then ran DD-RSH-CAM on six of the defect's structures and on the perfect cell, with the atoms held. Those are the states that were stable in r²SCAN or might become so, and the hybrid hasn't tested any other charge. The valence-band top is the perfect cell's highest level, moved by r²SCAN's step from its k-point to the true top, and the gap of 5.6 eV is DD-RSH-CAM's by our DFT code. These values leave out spin–orbit coupling, which narrows the ground state's gap by 0.05 eV. DD-RSH-CAM's share of exact exchange falls from 100% at short range to 23% at long range, which is the inverse of the crystal's electronic permittivity, and is half way between at 0.4 Å. Where a band edge is made of d levels whose shell isn't full, DD-RSH-CAM's gap can be far too wide: by 1 to 3 eV in the monoxides from MnO to NiO (Liu et al., 2020, J. Phys.: Condens. Matter 32, 015502). In our tests it is 0.7 eV too wide in TiO₂, whose shell is empty, and in LiCoO₂, whose cobalt has no moment, it is 6.5 eV where HSE06 gives 4.2.", "The study in r²SCAN has these doubts. The closed shell at a charge of +1 came out unstable beside a stable open one, from whose structure it wasn't started. So a lower form or spin of it may have been missed, and its energy and levels aren't settled. That charge may be the lowest in mid-gap, so the energy there isn't settled. The hybrid ran only on its structures, so a level beside a charge of +1 isn't settled here either.", "As the Fermi level rises through the gap, the defect's charge seems to go from +3 to +2, then −1. (+3/+2) lies 2.52 eV above the valence-band top and 3.13 eV below the conduction-band bottom. (+2/−1) isn't settled, and came out 3.00 eV above the valence-band top and 2.65 eV below the conduction-band bottom. It takes more than one electron at once (negative U), and there the charge +1 lies 0.35 eV higher and 0 lies 0.29 eV higher.", "Counting from the valence-band top, the study from r²SCAN's energies, in HSE06's gap of 4.4 eV, has (+3/+2) at 1.60 eV; (+2/−1) at 2.01 eV. That puts (+3/+2) 2.79 eV and (+2/−1) 2.38 eV below HSE06's conduction-band bottom. Not all of that study's levels are settled.", "At a charge of −1, it has 2 W at 1.77 to 2.02 Å, where O had 2 W at 1.80 to 2.13 Å. At a charge of +2, with one unpaired electron and 61% of the atoms' spin on one N, it has 1 O at 1.36 Å and 1 W at 2.11 Å, where O had 2 W at 1.80 to 2.13 Å (of which 1 W is now 2.20 Å away), and lies 0.6 Å off the site, and one O atom has moved 0.9 Å towards the defect's site. At a charge of +3, it has 1 O at 1.22 Å and 1 W at 2.08 Å, where O had 2 W at 1.80 to 2.13 Å (of which 1 W is now 2.91 Å away), and lies 0.9 Å off the site, and one O atom has moved 1.0 Å off its site.", "At a charge of +3, DD-RSH-CAM leaves a force of 1.8 eV/Å, net of any in the perfect cell, on an atom, so that state might gain up to some tenths of an eV by relaxing.", "No charge more positive than +3 was calculated, though it may reach one, so a level may be missing. Only the nearest neighbours are listed, so longer bonds may be left out."]}, "run_times": {"this_property": ["Our DFT code, r²SCAN DFPT permittivity and Born charges with their ground state (18 atoms, 3×3×3 k-mesh, 4×4×4 k-mesh for the field's response in a reduced basis): 3.5 min on 16 vCPUs (Intel Xeon).", "Our DFT code, RPA@r²SCAN dielectric matrix at one q-point with its ground state (18 atoms, 4 k-points, 1,214 empty bands, 150 eV screening cutoff): 60 s on 16 vCPUs (Intel Xeon).", "Our DFT code, DD-RSH-CAM single point (18 atoms, 16 k-points): 54 s on 16 vCPUs (Intel Xeon).", "Our DFT code, DD-RSH-CAM's screened stand-in single point with band energies (18 atoms, 16 k-points, bands at 2 k-points): 2.1 min on 16 vCPUs (Intel Xeon).", "Our DFT code, r²SCAN single point (18 atoms, 3×3×3 k-mesh): 34 s on 4 vCPUs (Intel Xeon).", "Our DFT code, HSE06 single point with band energies (18 atoms, 16 k-points, bands at 2 k-points): 1.7 min on 16 vCPUs (Intel Xeon).", "Our DFT code, r²SCAN single point with band energies (18 atoms, 4×4×4 k-mesh, bands at 4 k-points): 93 s on 4 vCPUs (Intel Xeon).", "Our DFT code, r²SCAN DFPT Γ-point phonons, permittivity and Born charges with their ground state (18 atoms, 3×3×3 k-mesh, 4×4×4 k-mesh for the field's response in a reduced basis): 8.2 min on 16 vCPUs (AMD EPYC).", "pydefect, finite-size charge corrections, 29 runs: 1 to 4 s each on 4 vCPUs (AMD EPYC), summing to 72 s.", "Its runs, timed or not, include those on the perfect crystal, and the semilocal search for the defect's structures."]}}